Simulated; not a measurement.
{"formula": "Ta2CrFe", "space_group": "Fm-3m", "property": "magnetic ground state among collinear orders", "method": {"name": "r²SCAN", "program": "dft", "known_error": "On metals of V to Ni other than oxides and halides in our tests, it told rightly whether a magnet has a net moment or is an antiferromagnet in 82 of 96, made strong magnets' net moments 14% too large on average, and gave moments to 13 of 22 that have no magnetic order. Its competing phases and elements may have used any of our builds. Put on one zero, their energies agreed within 0.13 meV per atom in nine of ten, but about one magnetic run in fifty ended in another state."}, "notes": ["The moments are spins alone, and a site's is that within a sphere whose radius is about 0.4 of its atom's shortest bond.", "The values with spin–orbit coupling rest on a further run, with no atom moved and the spins started along c. All the others leave it out.", "r²SCAN puts the magnetic metals Cr, Fe and Co too low in energy beside many of their compounds, so one that has been made can seem unstable, most of all where that element is among its competing phases.", "Plain r²SCAN's moments in the antiferromagnetic metals that we tested were about right where the measured ones are large, but 1 to 2 μB too high where those are about 2 μB or less. Plain r²SCAN also gives moments, small or large, to many metals that have no magnetic order."], "caution": "Some of these results are doubtful; see the notes after them.", "structure": {"cell": {"a": 6.108}, "sites": [["Ta", "8c", 0.25, 0.25, 0.25], ["Cr", "4a", 0, 0, 0], ["Fe", "4b", 0.5, 0.5, 0.5]], "relaxed_in": "r²SCAN", "starting_structure": "a calculated one from the Open Quantum Materials Database"}, "values": {"magnetic_order": "antiferromagnetic", "kind_of_order_is_decided_in_this_method": true, "net_moment_μB_per_formula_unit": 0.0, "site_moments_μB": {"Cr": [0.16, -0.16], "Fe": [0.78, -0.78]}, "with_spin_orbit": {"sizes_of_spin_moments_μB": {"Cr": 0.13, "Fe": 0.66}}, "without_it_on_the_same_k_points": {"sizes_of_spin_moments_μB": {"Cr": 0.16, "Fe": 0.76}}, "list_of_orders": [{"order": "the ground state's order (spins opposed in 2/3 of the Fe–Fe pairs at 4.32 Å)", "energy_meV_per_magnetic_atom": -11.8}, {"order": "no moments", "energy_meV_per_magnetic_atom": 0}]}, "ground_state": {"method": "r²SCAN", "program": "dft", "energy_above_hull_meV_per_atom": 54}, "notes_on_the_results": {"notes": ["By their coarse meshes of k-points, the list's energies can be several meV off.", "Spins are opposed in 2/3 of the Fe–Fe pairs at 4.32 Å and in none at 6.11 Å. The spins form alternating (100) layers, 3.1 Å apart.", "This is the lowest state found from 14 collinear starts. The list's distances and energies, per Fe, are from rougher runs with fewer k-points, on the structure relaxed from parallel spins. With the full k-points, and relaxed only where that promised a gain, this state lies 6.6 meV per Fe below the state without moments. Relaxing this order promised next to no gain, so its structure is the one to which the parallel start relaxed."]}}